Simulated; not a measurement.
{"series": "Wet etching of Ge(OH)₃–H, with 3 further water molecules", "what_changes": "the etchant", "about": "These values are gathered from the members' own records, and the series may have further members that aren't given here. A pair of members is compared in the methods that have both. The methods disagree on it if two put it in opposite orders, each by more than any stated margin, and it's otherwise too close to tell if one is within that margin. Signs are counted likewise. A percentage is null where the mean size is within the margin. Agreement between methods doesn't show that they're right.", "quantities": [{"quantity": "the free-energy barrier at 25 °C, in kJ/mol, as the largest rise from the separate reactants, their complex or an intermediate", "methods_and_checks": ["Each cluster is a free molecule, whose name gives the bond that breaks after a dash, or as atoms 1 and 2 of its SMILES, and one step's rate isn't a film's etch rate. The functionals' values are def2-TZVPD single points by PySCF 2.15.1, in SMD water unless another continuum is named, on B3LYP-D4's structures, which a learned potential proposed, and with B3LYP-D4's vibrations. Any CCSD(T) is Psi4 1.11's DLPNO, with MP2's correction to the basis limit and ωB97M-V's solvation. The separate reactants are the cluster alone, and the etchant with its waters, each at 1 mol/L but for water, which is pure. Every method's barrier is along the path whose top is the lowest found by ωB97M-V, though it may start from a minimum beside that path, and every method's highest free energy is on that same path, which needn't be the lowest by the other methods. These calculations missed their check against measurements. ωB97M-V's barriers are 13 kJ/mol (17%) off on average for molecules in water, and order 49 of 53 clearly different pairs rightly, but its differences are about as far off as the measured ones are large. Against films' etch rates it's 27 kJ/mol (30%) off for Si, Ge and their compounds, and 44 (54%) too low for metals' oxides. It orders only 24 of 35 clear pairs of films rightly, and wrongly makes nitride faster than silica in dilute HF, and Ge slower than Si in H₂O₂.", {"for": ["OH⁻"], "about": "Water's own path also runs in such a bath, so a barrier above water's doesn't mean that this etchant slows the step."}, {"for": ["H₂O₂, as an oxidant", "HO₂⁻, as an oxidant", "peracetic acid, as an oxidant"], "about": "In our oxidations by peroxides, ωB97M-V is on average 14 kJ/mol (about 12% of the barrier) above CCSD(T) at 100 highest saddles whose O–O is over 1.7 Å, by up to 49, but on average level with it at 292 shorter ones. So a barrier with a long O–O is probably too high, and its choice between two mechanisms with unlike O–O lengths is unreliable."}, {"for": ["H₂O₂, as an oxidant", "HO₂⁻, as an oxidant", "peracetic acid, as an oxidant"], "about": "The products' complex is the lowest oxidised form that was found, which may lie further steps beyond the last saddle."}], "members": [{"member": "water", "note": "Associative.", "ωB97M-V": 145.4, "PBE0-D3(BJ)": 133.6, "r²SCAN-D4": 116.0, "LC-ωPBE-D3(BJ)": 148.1, "CCSD(T)": 160.9, "ωB97M-V in C-PCM": 143.6}, {"member": "OH⁻", "note": "Associative.", "ωB97M-V": 93.1, "PBE0-D3(BJ)": 86.8, "r²SCAN-D4": 80.6, "LC-ωPBE-D3(BJ)": 100.8, "CCSD(T)": 104.0, "ωB97M-V in C-PCM": 85.0}, {"member": "HF", "note": "Associative.", "ωB97M-V": 121.3, "PBE0-D3(BJ)": 115.9, "r²SCAN-D4": 98.8, "LC-ωPBE-D3(BJ)": 127.2, "CCSD(T)": 135.7, "ωB97M-V in C-PCM": 116.9}, {"member": "F⁻", "note": "Associative.", "ωB97M-V": 149.1, "PBE0-D3(BJ)": 136.0, "r²SCAN-D4": 124.0, "LC-ωPBE-D3(BJ)": 156.6, "CCSD(T)": 160.1, "ωB97M-V in C-PCM": 130.8}, {"member": "HF₂⁻", "note": "Associative.", "ωB97M-V": 122.2, "PBE0-D3(BJ)": 115.7, "r²SCAN-D4": 94.1, "LC-ωPBE-D3(BJ)": 131.4, "CCSD(T)": 140.8, "ωB97M-V in C-PCM": 111.1}, {"member": "H₂O₂, as an oxidant", "note": "Oxidation in several steps.", "ωB97M-V": 139.9, "PBE0-D3(BJ)": 124.7, "r²SCAN-D4": 91.9, "LC-ωPBE-D3(BJ)": 164.1, "ωB97M-V in C-PCM": 134.7}, {"member": "HO₂⁻, as an oxidant", "note": "Oxidation in several steps.", "ωB97M-V": 106.7, "PBE0-D3(BJ)": 91.7, "r²SCAN-D4": 54.6, "LC-ωPBE-D3(BJ)": 136.7, "CCSD(T)": 102.9, "ωB97M-V in C-PCM": 95.9}, {"member": "peracetic acid, as an oxidant", "note": "Oxidation in several steps. Its record lists a doubt.", "ωB97M-V": 135.3, "PBE0-D3(BJ)": 109.1, "LC-ωPBE-D3(BJ)": 155.6, "ωB97M-V in C-PCM": 137.6}]}, {"quantity": "the path's highest free energy above the separate reactants at 25 °C, in kJ/mol", "methods_and_checks": ["Each cluster is a free molecule, whose name gives the bond that breaks after a dash, or as atoms 1 and 2 of its SMILES, and one step's rate isn't a film's etch rate. The functionals' values are def2-TZVPD single points by PySCF 2.15.1, in SMD water unless another continuum is named, on B3LYP-D4's structures, which a learned potential proposed, and with B3LYP-D4's vibrations. Any CCSD(T) is Psi4 1.11's DLPNO, with MP2's correction to the basis limit and ωB97M-V's solvation. The separate reactants are the cluster alone, and the etchant with its waters, each at 1 mol/L but for water, which is pure. Every method's barrier is along the path whose top is the lowest found by ωB97M-V, though it may start from a minimum beside that path, and every method's highest free energy is on that same path, which needn't be the lowest by the other methods. These calculations missed their check against measurements. ωB97M-V's barriers are 13 kJ/mol (17%) off on average for molecules in water, and order 49 of 53 clearly different pairs rightly, but its differences are about as far off as the measured ones are large. Against films' etch rates it's 27 kJ/mol (30%) off for Si, Ge and their compounds, and 44 (54%) too low for metals' oxides. It orders only 24 of 35 clear pairs of films rightly, and wrongly makes nitride faster than silica in dilute HF, and Ge slower than Si in H₂O₂.", {"for": ["OH⁻"], "about": "Water's own path also runs in such a bath, so a barrier above water's doesn't mean that this etchant slows the step."}, {"for": ["H₂O₂, as an oxidant", "HO₂⁻, as an oxidant", "peracetic acid, as an oxidant"], "about": "In our oxidations by peroxides, ωB97M-V is on average 14 kJ/mol (about 12% of the barrier) above CCSD(T) at 100 highest saddles whose O–O is over 1.7 Å, by up to 49, but on average level with it at 292 shorter ones. So a barrier with a long O–O is probably too high, and its choice between two mechanisms with unlike O–O lengths is unreliable."}, {"for": ["H₂O₂, as an oxidant", "HO₂⁻, as an oxidant", "peracetic acid, as an oxidant"], "about": "The products' complex is the lowest oxidised form that was found, which may lie further steps beyond the last saddle."}], "members": [{"member": "water", "ωB97M-V": 145.4, "PBE0-D3(BJ)": 133.6, "r²SCAN-D4": 116.0, "LC-ωPBE-D3(BJ)": 148.1, "CCSD(T)": 160.9, "ωB97M-V in C-PCM": 143.6}, {"member": "OH⁻", "ωB97M-V": 93.1, "PBE0-D3(BJ)": 86.8, "r²SCAN-D4": 77.5, "LC-ωPBE-D3(BJ)": 100.8, "CCSD(T)": 104.0, "ωB97M-V in C-PCM": 82.2}, {"member": "HF", "ωB97M-V": 121.3, "PBE0-D3(BJ)": 115.9, "r²SCAN-D4": 98.8, "LC-ωPBE-D3(BJ)": 127.2, "CCSD(T)": 135.7, "ωB97M-V in C-PCM": 116.9}, {"member": "F⁻", "ωB97M-V": 149.1, "PBE0-D3(BJ)": 136.0, "r²SCAN-D4": 124.0, "LC-ωPBE-D3(BJ)": 156.6, "CCSD(T)": 160.1, "ωB97M-V in C-PCM": 130.8}, {"member": "HF₂⁻", "ωB97M-V": 122.2, "PBE0-D3(BJ)": 115.7, "r²SCAN-D4": 94.1, "LC-ωPBE-D3(BJ)": 131.4, "CCSD(T)": 140.8, "ωB97M-V in C-PCM": 111.1}, {"member": "H₂O₂, as an oxidant", "ωB97M-V": 139.9, "PBE0-D3(BJ)": 124.7, "r²SCAN-D4": 91.9, "LC-ωPBE-D3(BJ)": 164.1, "ωB97M-V in C-PCM": 134.7}, {"member": "HO₂⁻, as an oxidant", "ωB97M-V": 106.7, "PBE0-D3(BJ)": 91.7, "r²SCAN-D4": 54.6, "LC-ωPBE-D3(BJ)": 136.7, "CCSD(T)": 102.9, "ωB97M-V in C-PCM": 92.7}, {"member": "peracetic acid, as an oxidant", "ωB97M-V": 135.3, "PBE0-D3(BJ)": 109.1, "LC-ωPBE-D3(BJ)": 155.6, "ωB97M-V in C-PCM": 137.6}]}, {"quantity": "the free energy of the whole reaction with the neutral reagent, between separate molecules with no explicit water at 25 °C, in kJ/mol", "methods_and_checks": ["Each cluster is a free molecule, whose name gives the bond that breaks after a dash, or as atoms 1 and 2 of its SMILES, and one step's rate isn't a film's etch rate. The functionals' values are def2-TZVPD single points by PySCF 2.15.1, in SMD water unless another continuum is named, on B3LYP-D4's structures, which a learned potential proposed, and with B3LYP-D4's vibrations. Any CCSD(T) is Psi4 1.11's DLPNO, with MP2's correction to the basis limit and ωB97M-V's solvation. The separate reactants are the cluster alone, and the etchant with its waters, each at 1 mol/L but for water, which is pure.", "Against eight measured equilibria, ωB97M-V's net reactions are 28 kJ/mol (109%) too favourable for the four in which HF replaces a borate's OH, and 6 (47%) off on average for the rest.", {"for": ["HF"], "about": "Against the NBS tables (Wagman et al., J. Phys. Chem. Ref. Data 11, Suppl. 2, 1982), ωB97M-V in SMD hydrates a lone HF 14 kJ/mol (43%) too weakly, and a water 4 kJ/mol (16%) too strongly, which by itself makes the side with HF too high."}], "members": [{"member": "water", "ωB97M-V": -14.8, "PBE0-D3(BJ)": -10.3, "r²SCAN-D4": -22.5, "LC-ωPBE-D3(BJ)": -12.5, "CCSD(T)": -14.0, "ωB97M-V in C-PCM": -23.0}, {"member": "HF", "ωB97M-V": -36.8, "PBE0-D3(BJ)": -30.9, "r²SCAN-D4": -46.0, "LC-ωPBE-D3(BJ)": -34.2, "CCSD(T)": -32.6, "ωB97M-V in C-PCM": -42.1}, {"member": "H₂O₂, as an oxidant", "ωB97M-V": -372.4, "PBE0-D3(BJ)": -368.6, "r²SCAN-D4": -371.7, "LC-ωPBE-D3(BJ)": -374.5, "CCSD(T)": -384.4, "ωB97M-V in C-PCM": -370.6}, {"member": "peracetic acid, as an oxidant", "ωB97M-V": -375.7, "PBE0-D3(BJ)": -369.6, "r²SCAN-D4": -365.6, "LC-ωPBE-D3(BJ)": -378.9, "CCSD(T)": -385.0, "ωB97M-V in C-PCM": -372.0}], "agreement": {"margin": 4.0, "all methods": {"on_each_member's_sign": {"agree": 4, "disagree": 0}, "on_each_pair's_order": {"agree": 5, "disagree": 1}}, "PBE0-D3(BJ) against ωB97M-V": {"on_each_member's_sign": {"agree": 4, "disagree": 0}, "on_each_pair's_order": {"agree": 5, "disagree": 0, "too_close_to_tell": 1}, "mean_difference": 5.07, "mean_absolute_difference_as_percent_of_the_mean_size": 2.5, "mean_absolute_difference_in_changes_between_members_as_percent_of_their_mean_size": 0.6}, "r²SCAN-D4 against ωB97M-V": {"on_each_member's_sign": {"agree": 4, "disagree": 0}, "on_each_pair's_order": {"agree": 5, "disagree": 0, "too_close_to_tell": 1}, "mean_difference": -1.53, "mean_absolute_difference_as_percent_of_the_mean_size": 3.5, "mean_absolute_difference_in_changes_between_members_as_percent_of_their_mean_size": 4.7}, "LC-ωPBE-D3(BJ) against ωB97M-V": {"on_each_member's_sign": {"agree": 4, "disagree": 0}, "on_each_pair's_order": {"agree": 5, "disagree": 0, "too_close_to_tell": 1}, "mean_difference": -0.1, "mean_absolute_difference_as_percent_of_the_mean_size": 1.3, "mean_absolute_difference_in_changes_between_members_as_percent_of_their_mean_size": 1.5}, "CCSD(T) against ωB97M-V": {"on_each_member's_sign": {"agree": 4, "disagree": 0}, "on_each_pair's_order": {"agree": 5, "disagree": 0, "too_close_to_tell": 1}, "mean_difference": -4.08, "mean_absolute_difference_as_percent_of_the_mean_size": 3.3, "mean_absolute_difference_in_changes_between_members_as_percent_of_their_mean_size": 4.1}, "ωB97M-V in C-PCM against ωB97M-V": {"on_each_member's_sign": {"agree": 4, "disagree": 0}, "on_each_pair's_order": {"agree": 5, "disagree": 0, "too_close_to_tell": 1}, "mean_difference": -2.0, "mean_absolute_difference_as_percent_of_the_mean_size": 2.4, "mean_absolute_difference_in_changes_between_members_as_percent_of_their_mean_size": 3.0}}}]}